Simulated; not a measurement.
{"formula": "Cu3Sn", "space_group": "Cmcm", "property": "surface energy and work function", "of": {"face": "(1 1 0)", "terminations": ["Cu, with Cu at 0.17 Å, Sn at 0.98 Å, Cu at 1.22 Å and Sn at 1.66 Å beneath it as cut", "Cu, with Cu at 0.17 Å, Cu at 0.67 Å, Cu at 0.84 Å, Sn at 0.98 Å, Cu at 1.22 Å and Sn at 1.66 Å beneath it as cut"]}, "method": {"name": "r²SCAN on a slab", "program": "dft", "known_error": "In our r²SCAN tests, work functions were 0.2 eV too low on average and up to 0.7 (37 faces of 16 crystals), and five elements' mean surface energies within 21% of measurement; compounds' are untested."}, "notes": ["The surface stress is rough: in our test on one face of a metal, it went from 0.8 to 1.9 N/m with the mesh and the thickness.", "The cut isn't flat, but goes round some atoms.", "The cut breaks 31.3 Cu–Sn (2.70 to 2.78 Å) and 26.5 Cu–Cu (2.57 to 2.99 Å) bonds per nm², for the two new faces together.", "The slab's two sides differ, so its energy and stress are their means, and any pair of numbers is in the order of the terminations.", "The slab is bare and stoichiometric. A learned potential (PET-OMat) chose its cut and starting positions, from which r²SCAN relaxed it, with its middle held. A reconstruction may have been missed, and no other thickness was tried.", "The values leave out spin–orbit coupling.", "The remaining notes are on the crystal's structure and ground state.", "r²SCAN puts grey tin, the reference for Sn, about 0.1 eV per atom too far below white tin, the metal (against the real difference in Mehl et al., arXiv:2010.07168). So a metal's formation energy can be about 0.1 eV too high for each Sn atom, as our fit to measured intermetallics also finds, with a wide scatter. That changes its energy above the hull only where elemental Sn is a competing phase."], "values": {"mean_surface_energy_J_per_m2": 1.1, "work_function_eV": [4.45, 4.53], "mean_tensile_surface_stress_averaged_over_directions_N_per_m": 1.5, "outer_atoms_move_out_from_slab_middle_A": [{"Cu": -0.33}, {"Cu": -0.3}]}, "structure": {"cell": {"a": 5.465, "b": 38.391, "c": 4.28}, "sites": [["Cu", "4c", 0, 0.0376, 0.25], ["Cu", "4c", 0, 0.1617, 0.25], ["Cu", "4c", 0, 0.2872, 0.25], ["Cu", "4c", 0, 0.4131, 0.25], ["Cu", "8g", 0.2373, 0.9805, 0.25], ["Cu", "8g", 0.2441, 0.6055, 0.25], ["Cu", "8g", 0.2463, 0.7307, 0.25], ["Cu", "8g", 0.2484, 0.8557, 0.25], ["Sn", "4c", 0, 0.5426, 0.25], ["Sn", "4c", 0, 0.6681, 0.25], ["Sn", "4c", 0, 0.793, 0.25], ["Sn", "4c", 0, 0.9171, 0.25]], "relaxed_in": "r²SCAN", "starting_structure": "a measured one from the Crystallography Open Database", "slab": {"atoms": 64, "thickness_A": 10.8, "surface_cell": {"a": 4.28, "b": 19.39, "gamma": 90.0}}}, "ground_state": {"method": "r²SCAN", "program": "dft", "energy_above_hull_meV_per_atom": 30, "magnetic_order": "none"}, "notes_on_the_results": {"notes": ["Another cut of this face gives 1.11 J/m², as the mean of its two sides."]}, "run_times": {"this_property": ["The learned potential PET-OMat, first guess at the structure, which DFT may not use (32 atoms): 18 s on 4 vCPUs (AMD EPYC).", "The learned potential PET-OMat, screening and relaxations of candidate slabs, 3 runs (at most 112 atoms): from 93 s (1 face) to 4.1 min (9 faces) on 16 vCPUs, summing to 7.4 min.", "r²SCAN relaxation in a fixed cell, 7 runs (cell with vacuum): from 41 s (32 atoms, 63 k-points, 4 steps) to 5.7 min (96 atoms, 18 k-points, 4 steps) on 16 vCPUs (AMD EPYC), summing to 21 min.", "r²SCAN single point, 9 runs: from 60 s (32 atoms, 130 k-points, cell with vacuum) to 5.5 min (96 atoms, 39 k-points, cell with vacuum) on 16 vCPUs (AMD EPYC), summing to 24 min.", "r²SCAN single point (32 atoms, 520 k-points): 5 s on one H100 GPU.", "Together these used 14 vCPU-hours and 5 s of an H100.", "These runs were for 7 cuts of its faces together."]}}